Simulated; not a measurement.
{"formula": "C12H8BrF3N2O3", "space_group": "P-1", "property": "refractive index and optical absorption", "method": {"name": "r²SCAN+rVV10 by independent particles, moved to HSE06's gap, without excitons, local fields, phonons or spin–orbit coupling", "program": "dft", "known_error": "In our tests on three crystals of molecules or rare-gas atoms the refractive index was 6 to 9% too high, partly because their relaxed cells are denser than the measured ones."}, "notes": ["Local fields, which are strong in a molecule or a molecular ion, would lower the index most along its bonds, and can halve the birefringence, though they hardly changed a carbonate's.", "The onsets rest on HSE06's gap, which is too narrow in such crystals, and leave out excitons, which lower a real edge and so take back much of that error, or reverse it. In our two tests, that gap lay 0.3 and 0.4 eV above the measured edge of absorption.", "Coordinates of k are in the reciprocal axes of the conventional cell.", "The remaining notes are on the crystal's structure and ground state.", "In a crystal of molecules, the gap in r²SCAN+rVV10 was typically 35 to 45% narrower than by G₀W₀ in our tests."], "values": {"refractive_index_at_long_wavelengths": 1.83, "electronic_permittivity": 3.4, "refractive_index_at_589_nm": 1.94, "refractive_index_at_589_nm_by_polarisation": {"along a": 1.54, "at 26° from b": 2.01, "at 36° from c": 2.28}, "birefringence_at_long_wavelengths": 0.518, "birefringence_at_589_nm": 0.738, "abbe_number": 6.8, "onset_of_direct_absorption_at_1_per_μm_eV": 3.06, "onset_above_band_gap_eV": 0.03, "onset_of_direct_absorption_at_10_per_μm_eV": 3.07, "direct_absorption_at_589_nm_per_μm": 0, "efficiency_of_an_ideal_solar_cell_0.5_μm_thick_by_direct_absorption_percent": 3.3}, "structure": {"cell": {"a": 6.659, "b": 9.276, "c": 10.258, "alpha": 102.37, "beta": 91.35, "gamma": 104.09}, "sites": [["C", "2i", 0.0171, 0.4158, 0.1623], ["C", "2i", 0.1399, 0.7361, 0.8604], ["C", "2i", 0.2141, 0.9168, 0.2705], ["C", "2i", 0.2282, 0.9241, 0.5235], ["C", "2i", 0.2349, 0.9558, 0.0362], ["C", "2i", 0.2377, 0.9818, 0.4073], ["C", "2i", 0.2489, 0.014, 0.1846], ["C", "2i", 0.2714, 0.0451, 0.6345], ["C", "2i", 0.3067, 0.1808, 0.5884], ["C", "2i", 0.3177, 0.2278, 0.3554], ["C", "2i", 0.3516, 0.3363, 0.6606], ["C", "2i", 0.3864, 0.365, 0.815], ["H", "2i", 0.0292, 0.5104, 0.8957], ["H", "2i", 0.0293, 0.4725, 0.2682], ["H", "2i", 0.0894, 0.8125, 0.8073], ["H", "2i", 0.1688, 0.3999, 0.1353], ["H", "2i", 0.1731, 0.7943, 0.2347], ["H", "2i", 0.294, 0.7267, 0.8319], ["H", "2i", 0.2772, 0.0388, 0.7388], ["H", "2i", 0.3598, 0.35, 0.3939], ["O", "2i", 0.159, 0.8053, 0.0024], ["O", "2i", 0.2857, 0.0372, 0.9583], ["O", "2i", 0.3645, 0.4467, 0.6109], ["N", "2i", 0.2864, 0.1399, 0.4488], ["N", "2i", 0.3019, 0.1685, 0.228], ["Br", "2i", 0.1748, 0.7154, 0.5194], ["F", "2i", 0.2143, 0.2995, 0.8674], ["F", "2i", 0.4358, 0.514, 0.8694], ["F", "2i", 0.4588, 0.692, 0.1494]], "relaxed_in": "r²SCAN+rVV10", "starting_structure": "a measured one from the Crystallography Open Database"}, "ground_state": {"method": "r²SCAN+rVV10", "program": "dft", "energy_above_hull_meV_per_atom": 308, "magnetic_order": "none"}, "notes_on_the_results": {"notes": ["Every transition is moved up by 0.64 eV, which makes the least direct gap 3.06 eV, as in HSE06. The band gap in HSE06 is 3.03 eV, and without phonons nothing is absorbed between the two.", "The transition across r²SCAN+rVV10's least direct gap, at a point near k = (0.19, −0.56, 0.05), is weak: its Kane energy 2|p|²/m is 0.94 eV, as a mean over polarisations. The first transition at that point whose mean Kane energy is 1 eV or more lies 2.18 eV higher. But absorption is strong just above that gap, so the transition across the least direct gap doesn't describe the edge.", "Some polarisation reaches 1 per μm at 3.06 eV, and at 3.14 eV all of them do, a spread of 0.08 eV. The first polarisation lies at 35° from c and the last along a, 88° apart.", "Up to 10 eV, the mean ε₂, smoothed by 0.1 eV, has 7 peaks, of which the lowest in energy and the most prominent are 5.4 at 3.2 eV, 3.0 at 5.4 eV, 1.6 at 6.0 eV and 1.4 at 8.3 eV.", "The mean indices, the absorption, its onsets and the efficiency are from n and k averaged over the three principal polarisations, whose permittivities are the eigenvalues of the complex tensor. The electronic permittivity is the mean of those eigenvalues in the static limit, and so needn't be the mean index squared.", "Sunlight (AM1.5G) offers 1.7 mA/cm² above the band gap of 3.03 eV, of which a film 500 nm thick on a mirror, with no reflection at its front, absorbs 1.3. With only the radiative loss of a perfect absorber with that gap, a film's efficiency would be 3.3%.", "At photon energies where a polarisation has a negative ε₁ and an ε₂ under 0.05, it reflects light and hardly absorbs it, so its k counts as zero in the absorption, the onsets and the efficiency. That holds for a uniform film, and for these smeared lines, which have no far tails. Lines with tails could absorb much of that light, and so could a film of very fine grains, unless all three ε₁ are negative. Counting that k would raise the efficiency from 3.3 to 3.9%."]}, "run_times": {"this_property": ["HSE06 single point with band energies (58 atoms, 20 k-points, bands at 8 k-points): 31 s on 32 vCPUs (Intel Xeon).", "r²SCAN+rVV10 single point with independent-particle optics (58 atoms, 36 k-points, 18-point k-mesh for the optics, 255 bands, k·p interpolation between the k-points): 74 s on 16 vCPUs (Intel Xeon).", "r²SCAN+rVV10 single point with independent-particle optics (58 atoms, 36 k-points, 1 k-point for the optics, 76 empty bands): 50 s on 16 vCPUs (Intel Xeon).", "Together these used 50 vCPU-minutes."]}}